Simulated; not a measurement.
{"fragment": "CHOH", "formula": "CH2O", "face": "Ir(111)", "about": "Part of a network of reactions for the thermal atomic layer deposition of Ir on itself. The slab was cut from the crystal at rev-vdW-DF2's lattice (a = 3.859 Å), and is 11.1 Å thick, with its lowest 67% of atoms held. In rev-vdW-DF2's tests of this slab with Cl, CO and an adatom, a finer k-mesh than the energies' moved an energy of adsorption by up to 0.02 eV (1.0%), a wider cell (where the site was the same) by 0.05 eV (2.3%), and more held layers by 0.06 eV (2.9%), where the percentages are of those energies' mean size.", "method": "Plane-wave PAW DFT. rev-vdW-DF2 made the structures and vibrations, from starts that learned potentials proposed, and r²SCAN+rVV10, optB88-vdW and RPBE are single points on those structures. optB88-vdW is close kin to rev-vdW-DF2, so their agreement shows little, and RPBE has no dispersion, so it binds large fragments too weakly. A star marks what is adsorbed. Each fragment is alone in its cell on a clean face, where a film that grows is crowded and rough. Energies are electronic, with no zero-point energy unless they say so. The slab is Ir96, with its lowest 64 atoms held, in a cell of 1.03 nm² by 27.5 Å, with a dipole correction. Its k-mesh is 2×2 shifted for structures and 3×3 shifted for energies, which are extrapolated from a Gaussian smearing of 0.2 eV. Each energy had a search for lower electronic states. rev-vdW-DF2's also tested for a magnet, and the other methods have spin only where it found one. Free molecules and solids were relaxed in rev-vdW-DF2 too, in cells and meshes of their own, and each method has one cutoff for them and the slab. Atoms count as bonded within 1.22 times the sum of their covalent radii plus 0.1 Å, and hollows of different stacking aren't told apart. Wavenumbers are with the slab held still, so by the reduced mass the stretch of a bond to one of its atoms is too low, by up to about half where that atom is much the lighter.", "search": "The learned potential PET-MAD relaxed 40 starts, which were made by docking it at random sites. It then tried 16 changes to the lowest. Another learned potential relaxed 96 more starts. DFT relaxed 4 of the proposed structures.", "known_errors": ["Against 9 binding energies of H, O and small molecules on Ru, Rh and Ir, derived from measurements, the mean absolute error was 0.33 eV (29% of the mean size) in rev-vdW-DF2, 0.49 (43%) in r²SCAN+rVV10, 0.33 (29%) in optB88-vdW and 0.29 (25%) in RPBE. In rev-vdW-DF2, all of them were too strong. RPBE's error is mostly that of NH₃ and two alkanes, which it binds too weakly or not at all. In rev-vdW-DF2, 7 differences between them of over 0.2 eV (0.61 on average) were 25% off, and 100% had the right sign. So rev-vdW-DF2 missed our pass mark (0.2 eV and 25%, with differences under 50% off and 85% right in sign). Trends between faces are barely tested. No measured case had a halogen, a precursor or a large ligand, or was on Mo or a compound.", "A random 75 early fragments were searched again, about three times as hard and from another seed. In rev-vdW-DF2 that found a state over 0.1 eV lower (3% of a mean formation energy) in 6 of them, by at most 0.8 eV. The larger ones among them had had about 50 to 65 starts on PET-MAD, where later ones have 112."], "first_starts_that_became_something_else_on_PET-MAD": {"COH* + H*": 5}, "formation_energy_eV": {"reaction": "CH4(g) + H2O(g) → CHOH* + 2 H2(g)", "rev-vdW-DF2": 0.93, "r²SCAN+rVV10": 0.97, "optB88-vdW": 0.92, "RPBE": 1.55, "range": "0.63 eV, 58% of their mean size (0.05 eV without RPBE)", "signs": "agree"}, "in_rev-vdW-DF2": {"bonded": "C to 1 Ir", "bonds_to_the_slab_Å": {"C1–Ir(s)": [1.91]}, "own_bonds_Å": {"C1–H2": 1.1, "C1–O3": 1.31, "O3–H4": 0.99}, "bader_charge_e": 0.13, "bader_charges_e": {"C1": 0.56, "H2": 0.09, "O3": -1.07, "H4": 0.56}, "work_function_eV": {"clean": 5.75, "with_it": 5.37}, "d_band_centre_of_the_bonded_atoms_when_clean_eV": -2.13, "largest_move_of_a_slab_atom_Å": 0.24, "wavenumbers_cm-1": "28 95 124 327 630 654 924 1175 1272 1380 2987 3258", "poses_and_their_eV_above_it_on_the_structures_mesh": [["C to 1 Ir", 0.0], ["C to 2 Ir; O to 1 Ir", 0.13], ["C to 2 Ir", 0.16]], "structure_Å": "C1 0.00 0.00 2.15; H2 -0.75 -0.53 2.76; O3 0.86 0.60 2.94; H4 1.53 1.08 2.38; Ir(s) -0.02 -0.01 0.24"}, "run_times": ["a search for a fragment's poses with the learned potential PET-MAD (100 atoms): 173 s on 16 vCPUs (AMD EPYC).", "relaxations with a learned potential, and not DFT (100 atoms): 8 s on one shared H100.", "rev-vdW-DF2 relaxation of a slab, 5 runs (96 to 100 atoms): 58 to 156 s each on 16 vCPUs (AMD EPYC).", "rev-vdW-DF2 single point on a slab, with a search for lower electronic states, 3 runs (96 to 100 atoms): 30 to 457 s each on 16 vCPUs (AMD EPYC).", "r²SCAN+rVV10 single point on a slab, with a search for lower electronic states, 2 runs (96 to 100 atoms): 206 to 232 s each on 16 vCPUs (AMD EPYC).", "optB88-vdW single point on a slab, with a search for lower electronic states, 2 runs (96 to 100 atoms): 52 to 65 s each on 16 vCPUs (AMD EPYC).", "RPBE single point on a slab, with a search for lower electronic states, 2 runs (96 to 100 atoms): 39 to 51 s each on 16 vCPUs (AMD EPYC).", "rev-vdW-DF2 force constants of an adsorbate by finite differences in the DFT code (100 atoms): 509 s on 16 vCPUs (AMD EPYC)."]}